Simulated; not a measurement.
{"formula": "Ag5IO6", "space_group": "R-3c", "property": "the gap and the moments in a hybrid functional", "method": {"name": "a hybrid functional, starting from the crystal as relaxed in r²SCAN", "program": "dft", "settings": {"hybrid": "r2SCANh"}, "run_in": "r²SCANh", "as_run": ["The DFT code calculated the crystal as relaxed in r²SCAN, with no atom moved, in r²SCANh, which has 10% exact exchange at every range, with the rest of exchange and correlation from r²SCAN."], "in_general": "Bands and any moments are made self-consistent in the hybrid from the ground state's magnetic order, with atoms held and without spin–orbit coupling. The less a crystal screens, the more exact exchange it needs. In our tests against 125 nonmagnetic solids' measured gaps, HSE06 was mostly nearer where PBE0 gave under 5 eV, which averaged 0.5 too wide. PBE0 was nearer above. Beyond 6.5 eV both fell short. The DFT code gives the levels and the moments, and our own scripts find the band edges among them.", "caveats": ["Those differ slightly, which adds to the error of any difference between the runs, and can by itself fail a check."]}, "notes": ["The DFT code calculated the crystal as relaxed in r²SCAN, with no atom moved, in r²SCANh, which has 10% exact exchange at every range, with the rest of exchange and correlation from r²SCAN."], "values": {"band_gap_by_r²SCANh_in_eV": 0.96}, "structure": {"cell": {"a": 5.9, "c": 32.557}, "sites": [["Ag", "12c", 0, 0, 0.1486], ["Ag", "18e", 0.2962, 0, 0.25], ["I", "6b", 0, 0, 0], ["O", "36f", 0.051, 0.2873, 0.4666]], "relaxed_in": "r²SCAN", "starting_structure": "a measured one from the Crystallography Open Database"}, "notes_on_the_results": {"notes": ["Band gap (r²SCANh): 0.96 eV, indirect, from the zone-boundary point k = (0, 0.5, 1) to Γ. The least direct gap is 1.03 eV, at Γ. r²SCAN's own gap is 0.31 eV, and its least direct gap is 0.37 eV. Here k is in the reciprocal axes of the conventional cell."]}, "run_times": {"this_calculation": ["r²SCANh single point (24 atoms, 49 k-points): 31 s on 16 vCPUs (AMD EPYC).", "r²SCANh single point with band energies (24 atoms, 49 k-points, bands at 4 k-points): 1.8 min on 16 vCPUs (AMD EPYC).", "r²SCANh single point (24 atoms, 49 k-points): 44 s on 16 vCPUs (AMD EPYC).", "Together these used 48 vCPU-minutes."]}}